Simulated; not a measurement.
{"formula": "Cs2TlBiF6", "space_group": "Fm-3m", "property": "Seebeck coefficient against doping and temperature", "of": {"carriers": "electrons"}, "method": {"name": "Boltzmann equation at a constant relaxation time, on r²SCAN's bands with spin–orbit coupling", "program": "The DFT code and BoltzTraP2 26.3.1", "known_error": "In our only tests with gaps over 1 eV in r²SCAN, on three oxides and TiCoSb, whose gaps reach 2.2 eV, it fell short of all 14 measured coefficients, typically by a third."}, "notes": ["BoltzTraP2 interpolated the bands from 36 k-points that symmetry leaves distinct, and misses further points near the edges by about 1 meV.", "Each mass is that of one parabolic band with as many electrons and the same conductivity or Seebeck coefficient.", "While one sign of carrier conducts, the coefficient depends on how the relaxation time changes with energy, and not on its length. The second set of values has scattering in proportion to the density of states, which in doped crystals missed measurements by more, nearly always falling short, and sometimes had the wrong sign.", "The highest power factor is sought among the dopings of 10¹⁷ to 10²¹ per cm³ that give the coefficient the carriers' own sign, and leave the Fermi level within 0.5 eV of the gap.", "Doping only moves the Fermi level in the static crystal's bands, which is crude at 10²¹ per cm³. Phonon drag and polarons are left out, and whether the crystal can be so doped or so heated isn't calculated.", "The remaining notes are on the crystal's structure and ground state.", "A real form can lie above another if it is made at high pressure or temperature. DFT can also misrank two forms, as r²SCAN puts rutile above anatase, and hcp Co above bcc.", "Without spin–orbit coupling, the gap in r²SCAN of a compound of Pb, Bi or Po can be far wider than the real one, as it is in PbTe and Bi₂Te₃.", "With spin–orbit coupling a gap in r²SCAN is usually too narrow, so it needn't be nearer the real one than the gap without."], "caution": "Some of these results are doubtful; see the notes after them.", "values": {"net_doping_per_cm3": [1e+18, 1e+19, 1e+20, 1e+21], "seebeck_coefficient_microvolt_per_K": {"300 K": [-391, -202, -65, null], "600 K": [-484, -289, -120, null], "900 K": [-541, -345, -164, null]}, "seebeck_coefficient_with_scattering_by_density_of_states_microvolt_per_K": {"300 K": [-337, -154, -35, null], "600 K": [-427, -234, -73, null], "900 K": [-480, -284, -107, null]}, "conductivity_over_relaxation_time_1e18_per_ohm_m_s": {"300 K": [0.06, 0.59, 5.2, null], "600 K": [0.055, 0.55, 5.0, null], "900 K": [0.051, 0.5, 4.7, null]}, "fermi_level_above_the_conduction_band_bottom_eV": {"300 K": [-0.05, 0.02, 0.16, null], "600 K": [-0.16, -0.04, 0.14, null], "900 K": [-0.29, -0.11, 0.11, null]}, "conductivity_mass_in_electron_masses": {"300 K": [0.47, 0.48, 0.54, null], "600 K": [0.51, 0.52, 0.56, null], "900 K": [0.55, 0.56, 0.6, null]}, "seebeck_mass_in_electron_masses": {"300 K": [0.45, 0.45, 0.48, null], "600 K": [0.46, 0.47, 0.49, null], "900 K": [0.48, 0.48, 0.5, null]}, "highest_power_factor_over_relaxation_time_1e10_W_per_m_K2_s": {"300 K": 2.7, "600 K": 7.3, "900 K": 13}, "doping_at_that_power_factor_per_cm3": {"300 K": 3e+19, "600 K": 8e+19, "900 K": 1e+20}, "seebeck_coefficient_at_that_power_factor_microvolt_per_K": {"300 K": -134, "600 K": -134, "900 K": -139}, "gap_of_these_bands_eV": 2.18}, "structure": {"cell": {"a": 9.79}, "sites": [["Cs", "8c", 0.25, 0.25, 0.25], ["Tl", "4a", 0, 0, 0], ["Bi", "4b", 0.5, 0.5, 0.5], ["F", "24e", 0.2698, 0, 0]], "relaxed_in": "r²SCAN", "starting_structure": "a measured one from the Crystallography Open Database"}, "ground_state": {"method": "r²SCAN", "program": "dft", "energy_above_hull_meV_per_atom": 26, "magnetic_order": "none"}, "notes_on_the_results": {"notes": ["The bands have a gap of 2.18 eV, against a gap of 3.31 eV without spin–orbit coupling.", "Within 0.3 eV of their bottom, the conduction bands have minima at Γ (one valley).", "A null Seebeck coefficient at one doping is where the Fermi level would lie over 0.5 eV beyond the gap, which wasn't calculated.", "The remaining notes are on the crystal's structure and ground state.", "Another structure of this formula, one from Alexandria in space group P2_1/c, lies 14 meV per atom below the crystal."]}, "run_times": {"this_property": ["r²SCAN+SOC single point with band energies, 3 runs (10 atoms, 4×4×4 k-mesh): from 8 s (bands at 10 k-points) to 11 s (bands at 34 k-points) on 16 vCPUs, summing to 30 s.", "BoltzTraP2, band interpolation and Boltzmann transport (10 atoms, 2 bands, 36 irreducible k-points): 3 s on 4 vCPUs (AMD EPYC).", "BoltzTraP2, band interpolation and search for valleys (10 atoms, 2 bands, 36 irreducible k-points): 2 s on 4 vCPUs (AMD EPYC).", "Together these used 8.3 vCPU-minutes."]}}